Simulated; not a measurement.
{"material": "amorphous B₀.₉Si₀.₁O₁.₅₅ on 4H-SiC", "family": "amorphous insulators on GaN and silicon carbide", "design": {"channel": "4H-SiC", "host": "B", "guest": "Si", "share": 0.1, "nitrogen": 0}, "what": "one periodic stack of amorphous B₀.₉Si₀.₁O₁.₅₅ and 4H-SiC(0001), with two interfaces", "formula": "B42C120H24O85Si125", "method": "Quenched from the melt with the learned potential PET-MAD, and partly relaxed in r²SCAN with the channel's inner planes held. The barriers use this stack's line-up, HSE06 edges for the channel, and dielectric-dependent PBE0 edges for the vibrating glass. The channel is two mirrored halves, whose backs are capped with hydrogen and face each other across a gap.", "check_against_measurements": {"summary": "Barriers for holes were compared with 18 photoemission values from three groups, mostly of simple oxides on GaN. A change of insulator within one group's values was 0.63 eV off, against 1.03 eV for predicting no change, but among the metal oxides alone it was hardly better than predicting no change. Barriers for electrons failed the same check (1.6 eV off, no better than no change), and oxynitrides, the interface's own dipole and the other properties are unchecked.", "properties": {"barrier for holes": {"bar": "missed, with an error in a change of 0.63 eV, where 0.5 was allowed and predicting no change gives 1.03", "least_change_taken_as_resolved": "0.65 eV"}}, "failed": {"barrier for electrons": "an error in a change of 1.63 eV, against a bar of 0.50 and 1.60 for predicting no change"}}, "known_limit": "Against 12 measured cases on GaN and SiC, ten of this method's conduction edges were within about 0.8 eV, as often high as low. MgO's was about 3 eV too low, and that of an oxide of Al and Ti 1.5 eV too high. So a change in the barrier for electrons between insulators was no better than predicting none.", "caveats": ["By our own rule, a cell is partly crystallised if its cations' strongest Bragg peak is over half a perfect crystal's. Glassy ones have 0.15 to 0.4 of it, and some lie between.", "The hybrid's gaps of these glasses can miss those of real films by about 2 eV either way. Silica's is 9.9 eV against a measured 8.9 (Afanas'ev and Stesmans, 2000), and MgO's barriers on GaN are 2.3 eV for holes and 0.1 for electrons, against a measured 1.2 and 2.8 (Supardan and colleagues, 2019)."], "quench_ps": 14.1, "partly_crystallised": false, "strongest_bragg_peak_of_the_cations": 0.152, "barriers_ev": {"electrons": 3.626, "holes": 3.888}, "r2scan_gap_at_one_k_point_ev": 3.072, "largest_force_left_ev_angstrom": 0.04, "structure_from_learned_potential": {"lattice_angstrom": [[9.228, 5.328, 0.0], [-9.228, 5.328, 0.0], [0.0, 0.0, 46.933]], "sites_fractional": [["Si", 0.9967, 0.4977, 0.583], ["Si", 0.1655, 0.8326, 0.5829], ["Si", 0.0022, 0.0072, 0.5837], ["Si", 0.1642, 0.3293, 0.5836], ["Si", 0.3275, 0.6728, 0.5849], ["Si", 0.3335, 0.1682, 0.5812], ["Si", 0.4976, 0.5008, 0.5833], ["Si", 0.6622, 0.8342, 0.5825], ["Si", 0.5051, 0.0042, 0.5858], ["Si", 0.6604, 0.3369, 0.5845], ["Si", 0.8298, 0.6731, 0.5851], ["Si", 0.8358, 0.1765, 0.5841], ["C", 0.1615, 0.6652, 0.5697], ["C", 0.3354, 0.0001, 0.571], ["C", 0.167, 0.1677, 0.5688], ["C", 0.33, 0.5035, 0.5725], ["C", 0.4961, 0.8355, 0.5705], ["C", 0.4987, 0.3363, 0.5687], ["C", 0.6638, 0.6677, 0.5702], ["C", 0.8323, 0.0046, 0.5715], ["C", 0.6668, 0.1718, 0.5715], ["C", 0.8303, 0.5035, 0.572], ["C", 0.999, 0.8371, 0.5715], ["C", 0.0015, 0.3349, 0.5695], ["Si", 0.1658, 0.666, 0.53], ["Si", 0.3343, 0.9998, 0.5304], ["Si", 0.1666, 0.1668, 0.5295], ["Si", 0.3325, 0.5008, 0.5309], ["Si", 0.4988, 0.8338, 0.5304], ["Si", 0.5002, 0.334, 0.5295], ["Si", 0.6662, 0.6664, 0.5301], ["Si", 0.8333, 0.0013, 0.5306], ["Si", 0.6664, 0.1674, 0.5307], ["Si", 0.8324, 0.5007, 0.5308], ["Si", 0.9996, 0.8338, 0.5306], ["Si", 0.0004, 0.3333, 0.5298], ["C", 0.1667, 0.5, 0.517], ["C", 0.3333, 0.8333, 0.517], ["C", 0.1667, 1.0, 0.517], ["C", 0.3333, 0.3333, 0.517], ["C", 0.5, 0.6667, 0.517], ["C", 0.5, 0.1667, 0.517], ["C", 0.6667, 0.5, 0.517], ["C", 0.8333, 0.8333, 0.517], ["C", 0.6667, 1.0, 0.517], ["C", 0.8333, 0.3333, 0.517], ["C", 0.0, 0.6667, 0.517], ["C", 0.0, 0.1667, 0.517], ["Si", 0.1667, 0.5, 0.4766], ["Si", 0.3333, 0.8333, 0.4766], ["Si", 0.1667, 1.0, 0.4766], ["Si", 0.3333, 0.3333, 0.4766], ["Si", 0.5, 0.6667, 0.4766], ["Si", 0.5, 0.1667, 0.4766], ["Si", 0.6667, 0.5, 0.4766], ["Si", 0.8333, 0.8333, 0.4766], ["Si", 0.6667, 1.0, 0.4766], ["Si", 0.8333, 0.3333, 0.4766], ["Si", 0.0, 0.6667, 0.4766], ["Si", 0.0, 0.1667, 0.4766], ["C", 0.1667, 0.6667, 0.4632], ["C", 0.3333, 0.0, 0.4632], ["C", 0.1667, 0.1667, 0.4632], ["C", 0.3333, 0.5, 0.4632], ["C", 0.5, 0.8333, 0.4632], ["C", 0.5, 0.3333, 0.4632], ["C", 0.6667, 0.6667, 0.4632], ["C", 0.8333, 0.0, 0.4632], ["C", 0.6667, 0.1667, 0.4632], ["C", 0.8333, 0.5, 0.4632], ["C", 0.0, 0.8333, 0.4632], ["C", 0.0, 0.3333, 0.4632], ["Si", 0.1667, 0.6667, 0.4229], ["Si", 0.3333, 0.0, 0.4229], ["Si", 0.1667, 0.1667, 0.4229], ["Si", 0.3333, 0.5, 0.4229], ["Si", 0.5, 0.8333, 0.4229], ["Si", 0.5, 0.3333, 0.4229], ["Si", 0.6667, 0.6667, 0.4229], ["Si", 0.8333, 0.0, 0.4229], ["Si", 0.6667, 0.1667, 0.4229], ["Si", 0.8333, 0.5, 0.4229], ["Si", 0.0, 0.8333, 0.4229], ["Si", 0.0, 0.3333, 0.4229], ["C", 1.0, 0.5, 0.4097], ["C", 0.1667, 0.8333, 0.4097], ["C", 0.0, 0.0, 0.4097], ["C", 0.1667, 0.3333, 0.4097], ["C", 0.3333, 0.6667, 0.4097], ["C", 0.3333, 0.1667, 0.4097], ["C", 0.5, 0.5, 0.4097], ["C", 0.6667, 0.8333, 0.4097], ["C", 0.5, 1.0, 0.4097], ["C", 0.6667, 0.3333, 0.4097], ["C", 0.8333, 0.6667, 0.4097], ["C", 0.8333, 0.1667, 0.4097], ["Si", 1.0, 0.5, 0.3693], ["Si", 0.1667, 0.8333, 0.3693], ["Si", 0.0, 0.0, 0.3693], ["Si", 0.1667, 0.3333, 0.3693], ["Si", 0.3333, 0.6667, 0.3693], ["Si", 0.3333, 0.1667, 0.3693], ["Si", 0.5, 0.5, 0.3693], ["Si", 0.6667, 0.8333, 0.3693], ["Si", 0.5, 1.0, 0.3693], ["Si", 0.6667, 0.3333, 0.3693], ["Si", 0.8333, 0.6667, 0.3693], ["Si", 0.8333, 0.1667, 0.3693], ["C", 0.1667, 0.6667, 0.3559], ["C", 0.3333, 0.0, 0.3559], ["C", 0.1667, 0.1667, 0.3559], ["C", 0.3333, 0.5, 0.3559], ["C", 0.5, 0.8333, 0.3559], ["C", 0.5, 0.3333, 0.3559], ["C", 0.6667, 0.6667, 0.3559], ["C", 0.8333, 0.0, 0.3559], ["C", 0.6667, 0.1667, 0.3559], ["C", 0.8333, 0.5, 0.3559], ["C", 0.0, 0.8333, 0.3559], ["C", 0.0, 0.3333, 0.3559], ["H", 0.1667, 0.6667, 0.3331], ["H", 0.3333, 0.0, 0.3331], ["H", 0.1667, 0.1667, 0.3331], ["H", 0.3333, 0.5, 0.3331], ["H", 0.5, 0.8333, 0.3331], ["H", 0.5, 0.3333, 0.3331], ["H", 0.6667, 0.6667, 0.3331], ["H", 0.8333, 0.0, 0.3331], ["H", 0.6667, 0.1667, 0.3331], ["H", 0.8333, 0.5, 0.3331], ["H", 0.0, 0.8333, 0.3331], ["H", 0.0, 0.3333, 0.3331], ["Si", 0.0006, 0.4986, 0.001], ["Si", 0.1643, 0.8314, 0.002], ["Si", 0.997, 0.9998, 0.9971], ["Si", 0.1672, 0.3355, 1.0], ["Si", 0.3294, 0.6641, 0.0003], ["Si", 0.3299, 0.1634, 0.9989], ["Si", 0.5025, 0.503, 0.9984], ["Si", 0.6668, 0.833, 0.0006], ["Si", 0.5032, 0.0004, 0.001], ["Si", 0.6654, 0.3297, 0.0004], ["Si", 0.8412, 0.6699, 0.0002], ["Si", 0.8325, 0.1679, 0.0009], ["C", 0.1655, 0.6655, 0.0147], ["C", 0.3341, 0.9994, 0.0129], ["C", 0.1641, 0.1656, 0.0117], ["C", 0.3358, 0.5004, 0.0133], ["C", 0.4979, 0.8305, 0.013], ["C", 0.4982, 0.3329, 0.0118], ["C", 0.6702, 0.6665, 0.0125], ["C", 0.834, 0.0008, 0.0128], ["C", 0.6668, 0.1665, 0.0151], ["C", 0.8327, 0.4986, 0.0129], ["C", 0.0007, 0.8382, 0.014], ["C", 0.0, 0.3322, 0.014], ["Si", 0.1665, 0.6663, 0.0542], ["Si", 0.3337, 0.0003, 0.0535], ["Si", 0.1657, 0.1661, 0.0529], ["Si", 0.334, 0.5, 0.0535], ["Si", 0.4994, 0.8326, 0.0536], ["Si", 0.4993, 0.3333, 0.053], ["Si", 0.6672, 0.6663, 0.0533], ["Si", 0.8341, 0.0003, 0.0534], ["Si", 0.6668, 0.1668, 0.0544], ["Si", 0.8333, 0.4996, 0.0535], ["Si", 0.9998, 0.8349, 0.0538], ["Si", 1.0, 0.3331, 0.0539], ["C", 0.1667, 0.5, 0.0669], ["C", 0.3333, 0.8333, 0.0669], ["C", 0.1667, 1.0, 0.0669], ["C", 0.3333, 0.3333, 0.0669], ["C", 0.5, 0.6667, 0.0669], ["C", 0.5, 0.1667, 0.0669], ["C", 0.6667, 0.5, 0.0669], ["C", 0.8333, 0.8333, 0.0669], ["C", 0.6667, 1.0, 0.0669], ["C", 0.8333, 0.3333, 0.0669], ["C", 0.0, 0.6667, 0.0669], ["C", 0.0, 0.1667, 0.0669], ["Si", 0.1667, 0.5, 0.1073], ["Si", 0.3333, 0.8333, 0.1073], ["Si", 0.1667, 1.0, 0.1073], ["Si", 0.3333, 0.3333, 0.1073], ["Si", 0.5, 0.6667, 0.1073], ["Si", 0.5, 0.1667, 0.1073], ["Si", 0.6667, 0.5, 0.1073], ["Si", 0.8333, 0.8333, 0.1073], ["Si", 0.6667, 1.0, 0.1073], ["Si", 0.8333, 0.3333, 0.1073], ["Si", 0.0, 0.6667, 0.1073], ["Si", 0.0, 0.1667, 0.1073], ["C", 0.1667, 0.6667, 0.1207], ["C", 0.3333, 0.0, 0.1207], ["C", 0.1667, 0.1667, 0.1207], ["C", 0.3333, 0.5, 0.1207], ["C", 0.5, 0.8333, 0.1207], ["C", 0.5, 0.3333, 0.1207], ["C", 0.6667, 0.6667, 0.1207], ["C", 0.8333, 0.0, 0.1207], ["C", 0.6667, 0.1667, 0.1207], ["C", 0.8333, 0.5, 0.1207], ["C", 0.0, 0.8333, 0.1207], ["C", 0.0, 0.3333, 0.1207], ["Si", 0.1667, 0.6667, 0.161], ["Si", 0.3333, 0.0, 0.161], ["Si", 0.1667, 0.1667, 0.161], ["Si", 0.3333, 0.5, 0.161], ["Si", 0.5, 0.8333, 0.161], ["Si", 0.5, 0.3333, 0.161], ["Si", 0.6667, 0.6667, 0.161], ["Si", 0.8333, 0.0, 0.161], ["Si", 0.6667, 0.1667, 0.161], ["Si", 0.8333, 0.5, 0.161], ["Si", 0.0, 0.8333, 0.161], ["Si", 0.0, 0.3333, 0.161], ["C", 1.0, 0.5, 0.1742], ["C", 0.1667, 0.8333, 0.1742], ["C", 0.0, 0.0, 0.1742], ["C", 0.1667, 0.3333, 0.1742], ["C", 0.3333, 0.6667, 0.1742], ["C", 0.3333, 0.1667, 0.1742], ["C", 0.5, 0.5, 0.1742], ["C", 0.6667, 0.8333, 0.1742], ["C", 0.5, 1.0, 0.1742], ["C", 0.6667, 0.3333, 0.1742], ["C", 0.8333, 0.6667, 0.1742], ["C", 0.8333, 0.1667, 0.1742], ["Si", 1.0, 0.5, 0.2146], ["Si", 0.1667, 0.8333, 0.2146], ["Si", 0.0, 0.0, 0.2146], ["Si", 0.1667, 0.3333, 0.2146], ["Si", 0.3333, 0.6667, 0.2146], ["Si", 0.3333, 0.1667, 0.2146], ["Si", 0.5, 0.5, 0.2146], ["Si", 0.6667, 0.8333, 0.2146], ["Si", 0.5, 1.0, 0.2146], ["Si", 0.6667, 0.3333, 0.2146], ["Si", 0.8333, 0.6667, 0.2146], ["Si", 0.8333, 0.1667, 0.2146], ["C", 0.1667, 0.6667, 0.228], ["C", 0.3333, 0.0, 0.228], ["C", 0.1667, 0.1667, 0.228], ["C", 0.3333, 0.5, 0.228], ["C", 0.5, 0.8333, 0.228], ["C", 0.5, 0.3333, 0.228], ["C", 0.6667, 0.6667, 0.228], ["C", 0.8333, 0.0, 0.228], ["C", 0.6667, 0.1667, 0.228], ["C", 0.8333, 0.5, 0.228], ["C", 0.0, 0.8333, 0.228], ["C", 0.0, 0.3333, 0.228], ["H", 0.1667, 0.6667, 0.2508], ["H", 0.3333, 0.0, 0.2508], ["H", 0.1667, 0.1667, 0.2508], ["H", 0.3333, 0.5, 0.2508], ["H", 0.5, 0.8333, 0.2508], ["H", 0.5, 0.3333, 0.2508], ["H", 0.6667, 0.6667, 0.2508], ["H", 0.8333, 0.0, 0.2508], ["H", 0.6667, 0.1667, 0.2508], ["H", 0.8333, 0.5, 0.2508], ["H", 0.0, 0.8333, 0.2508], ["H", 0.0, 0.3333, 0.2508], ["O", 0.2028, 0.8962, 0.7407], ["B", 0.8464, 0.4249, 0.7829], ["B", 0.2418, 0.4375, 0.7413], ["O", 0.6117, 0.9617, 0.776], ["O", 0.8099, 0.0607, 0.8822], ["O", 0.1987, 0.6913, 0.7204], ["O", 0.6055, 0.1467, 0.6634], ["B", 0.0977, 0.4701, 0.7786], ["O", 0.9683, 0.163, 0.8132], ["O", 0.9851, 0.127, 0.9207], ["O", 0.3441, 0.8644, 0.8591], ["O", 0.3107, 0.1483, 0.9646], ["O", 0.9132, 0.8809, 0.9144], ["O", 0.494, 0.4788, 0.6181], ["O", 0.1022, 0.4085, 0.8036], ["O", 0.265, 0.195, 0.7098], ["B", 0.865, 0.5882, 0.8217], ["B", 0.9265, 0.1621, 0.898], ["O", 0.5302, 0.6878, 0.9287], ["B", 0.7983, 0.7097, 0.6474], ["O", 0.9769, 0.3023, 0.8898], ["B", 0.3547, 0.3302, 0.8007], ["B", 0.6065, 0.3909, 0.7185], ["O", 0.8522, 0.2113, 0.6189], ["O", 0.0218, 0.9813, 0.8274], ["O", 0.1261, 0.8391, 0.8422], ["O", 0.5244, 0.011, 0.6205], ["B", 0.2266, 0.9978, 0.7608], ["O", 0.5425, 0.9142, 0.8292], ["B", 0.2013, 0.882, 0.6704], ["O", 0.0197, 0.0345, 0.6183], ["O", 0.8021, 0.2594, 0.6983], ["O", 0.7551, 0.2858, 0.7736], ["O", 0.9686, 0.3549, 0.6602], ["B", 0.5042, 0.5447, 0.7306], ["B", 0.2726, 0.9209, 0.8447], ["O", 0.8259, 0.6318, 0.667], ["O", 0.3459, 0.1845, 0.6157], ["B", 0.9251, 0.5874, 0.8734], ["O", 0.3511, 0.0601, 0.8345], ["O", 0.6512, 0.9545, 0.6573], ["O", 0.4239, 0.3084, 0.6631], ["B", 0.5093, 0.6, 0.7802], ["O", 0.3614, 0.2841, 0.9221], ["O", 0.0493, 0.4467, 0.7062], ["O", 0.817, 0.1732, 0.9658], ["B", 0.2673, 0.8134, 0.7366], ["O", 0.1741, 0.8199, 0.6174], ["O", 0.989, 0.4741, 0.6178], ["B", 0.5176, 0.9733, 0.7582], ["O", 0.6482, 0.8268, 0.6163], ["O", 0.5311, 0.0162, 0.9664], ["O", 0.1658, 0.359, 0.9654], ["O", 0.7844, 0.9206, 0.812], ["B", 0.0149, 0.7457, 0.9535], ["O", 0.6311, 0.3367, 0.6195], ["B", 0.9244, 0.0203, 0.8175], ["O", 0.258, 0.7949, 0.661], ["O", 0.6137, 0.3123, 0.6962], ["B", 0.9347, 0.3449, 0.6325], ["O", 0.1442, 0.8155, 0.9676], ["B", 0.5445, 0.1858, 0.9106], ["B", 0.9476, 0.6858, 0.683], ["B", 0.4836, 0.8926, 0.8555], ["O", 0.6809, 0.9401, 0.923], ["O", 0.2078, 0.5162, 0.7591], ["O", 0.6639, 0.1765, 0.9186], ["B", 0.6811, 0.9617, 0.8939], ["Si", 0.2774, 0.1721, 0.6764], ["O", 0.5682, 0.5072, 0.9138], ["B", 0.2497, 0.7671, 0.6327], ["O", 0.5403, 0.1066, 0.7495], ["O", 0.0189, 0.4996, 0.9662], ["O", 0.5342, 0.7024, 0.7999], ["O", 0.6707, 0.8362, 0.9665], ["B", 0.6215, 0.8204, 0.9393], ["O", 0.5772, 0.4994, 0.7132], ["B", 0.1013, 0.2832, 0.8102], ["Si", 0.621, 0.8767, 0.8038], ["B", 0.9597, 0.9985, 0.9327], ["O", 0.2798, 0.9928, 0.7871], ["O", 0.8226, 0.6929, 0.6193], ["O", 0.1385, 0.1625, 0.66], ["B", 0.0356, 0.4413, 0.8992], ["O", 0.4162, 0.2442, 0.8], ["O", 0.9873, 0.5306, 0.8906], ["B", 0.6832, 0.8606, 0.644], ["O", 0.7961, 0.4907, 0.8003], ["B", 0.9379, 0.352, 0.6885], ["O", 0.5696, 0.634, 0.7535], ["O", 0.4168, 0.0972, 0.9249], ["B", 0.0162, 0.8511, 0.8294], ["O", 0.2239, 0.2756, 0.8141], ["O", 0.5541, 0.8917, 0.8797], ["O", 0.2897, 0.0274, 0.6716], ["B", 0.942, 0.7719, 0.9074], ["O", 0.0262, 0.7443, 0.925], ["O", 0.9875, 0.9938, 0.9618], ["B", 0.0698, 0.583, 0.711], ["O", 0.313, 0.6958, 0.6195], ["O", 0.9529, 0.5987, 0.7035], ["O", 0.3043, 0.6435, 0.9655], ["B", 0.2014, 0.1926, 0.735], ["B", 0.4937, 0.3645, 0.9086], ["O", 0.988, 0.4978, 0.7734], ["O", 0.185, 0.0984, 0.7563], ["B", 0.3563, 0.1718, 0.9373], ["B", 0.6384, 0.2475, 0.7567], ["O", 0.8963, 0.695, 0.8826], ["Si", 0.1613, 0.4998, 0.9523], ["O", 0.6609, 0.3031, 0.9656], ["O", 0.1567, 0.2887, 0.7421], ["O", 0.8776, 0.6816, 0.9658], ["B", 0.5964, 0.0376, 0.6468], ["O", 0.1495, 0.4956, 0.9185], ["O", 0.5603, 0.2996, 0.8946], ["O", 0.7485, 0.7965, 0.6579], ["O", 0.4199, 0.4573, 0.7865], ["O", 0.1506, 0.2964, 0.6183], ["B", 0.3455, 0.1009, 0.8074], ["B", 0.1048, 0.1648, 0.6322], ["Si", 0.6695, 0.1619, 0.953], ["O", 0.4007, 0.8508, 0.7474], ["O", 0.5124, 0.5108, 0.9635], ["O", 0.8874, 0.5354, 0.8465], ["O", 0.6186, 0.3563, 0.7459], ["O", 0.9044, 0.7298, 0.8175], ["B", 0.5337, 0.5668, 0.9363], ["B", 0.6734, 0.2353, 0.6862], ["O", 0.06, 0.8234, 0.6778], ["Si", 0.48, 0.3289, 0.631], ["O", 0.3625, 0.4983, 0.7244]]}, "structure_after_r2scan": {"lattice_angstrom": [[9.228, 5.328, 0.0], [-9.228, 5.328, 0.0], [0.0, 0.0, 46.933]], "sites_fractional": [["Si", 0.9972, 0.4951, 0.5832], ["Si", 0.1675, 0.831, 0.5835], ["Si", 0.0036, 0.0055, 0.5839], ["Si", 0.1651, 0.3278, 0.5836], ["Si", 0.3296, 0.6703, 0.5846], ["Si", 0.3351, 0.1671, 0.5815], ["Si", 0.4996, 0.4994, 0.5834], ["Si", 0.6643, 0.8311, 0.5826], ["Si", 0.5072, 0.0014, 0.5854], ["Si", 0.6621, 0.3347, 0.5842], ["Si", 0.8321, 0.6703, 0.5853], ["Si", 0.8358, 0.173, 0.5834], ["C", 0.1625, 0.6633, 0.57], ["C", 0.3367, 0.9988, 0.5714], ["C", 0.1684, 0.1662, 0.569], ["C", 0.3315, 0.5016, 0.5725], ["C", 0.4986, 0.8332, 0.5705], ["C", 0.4998, 0.3346, 0.5687], ["C", 0.6662, 0.6658, 0.5702], ["C", 0.8332, 0.002, 0.5715], ["C", 0.6674, 0.1697, 0.5711], ["C", 0.8318, 0.5016, 0.5719], ["C", 0.0009, 0.8355, 0.5719], ["C", 0.0024, 0.3331, 0.5694], ["Si", 0.1657, 0.6656, 0.5302], ["Si", 0.3345, 0.9996, 0.5306], ["Si", 0.1668, 0.1665, 0.5296], ["Si", 0.3327, 0.5004, 0.5309], ["Si", 0.4992, 0.8333, 0.5304], ["Si", 0.5003, 0.3338, 0.5295], ["Si", 0.6665, 0.6658, 0.5302], ["Si", 0.8335, 0.0007, 0.5306], ["Si", 0.6664, 0.1671, 0.5305], ["Si", 0.8326, 0.5003, 0.5308], ["Si", 0.0001, 0.8336, 0.5308], ["Si", 0.0007, 0.3332, 0.5298], ["C", 0.1667, 0.5, 0.517], ["C", 0.3333, 0.8333, 0.517], ["C", 0.1667, 1.0, 0.517], ["C", 0.3333, 0.3333, 0.517], ["C", 0.5, 0.6667, 0.517], ["C", 0.5, 0.1667, 0.517], ["C", 0.6667, 0.5, 0.517], ["C", 0.8333, 0.8333, 0.517], ["C", 0.6667, 1.0, 0.517], ["C", 0.8333, 0.3333, 0.517], ["C", 0.0, 0.6667, 0.517], ["C", 0.0, 0.1667, 0.517], ["Si", 0.1667, 0.5, 0.4766], ["Si", 0.3333, 0.8333, 0.4766], ["Si", 0.1667, 1.0, 0.4766], ["Si", 0.3333, 0.3333, 0.4766], ["Si", 0.5, 0.6667, 0.4766], ["Si", 0.5, 0.1667, 0.4766], ["Si", 0.6667, 0.5, 0.4766], ["Si", 0.8333, 0.8333, 0.4766], ["Si", 0.6667, 1.0, 0.4766], ["Si", 0.8333, 0.3333, 0.4766], ["Si", 0.0, 0.6667, 0.4766], ["Si", 0.0, 0.1667, 0.4766], ["C", 0.1667, 0.6667, 0.4632], ["C", 0.3333, 0.0, 0.4632], ["C", 0.1667, 0.1667, 0.4632], ["C", 0.3333, 0.5, 0.4632], ["C", 0.5, 0.8333, 0.4632], ["C", 0.5, 0.3333, 0.4632], ["C", 0.6667, 0.6667, 0.4632], ["C", 0.8333, 0.0, 0.4632], ["C", 0.6667, 0.1667, 0.4632], ["C", 0.8333, 0.5, 0.4632], ["C", 0.0, 0.8333, 0.4632], ["C", 0.0, 0.3333, 0.4632], ["Si", 0.1667, 0.6667, 0.4229], ["Si", 0.3333, 0.0, 0.4229], ["Si", 0.1667, 0.1667, 0.4229], ["Si", 0.3333, 0.5, 0.4229], ["Si", 0.5, 0.8333, 0.4229], ["Si", 0.5, 0.3333, 0.4229], ["Si", 0.6667, 0.6667, 0.4229], ["Si", 0.8333, 0.0, 0.4229], ["Si", 0.6667, 0.1667, 0.4229], ["Si", 0.8333, 0.5, 0.4229], ["Si", 0.0, 0.8333, 0.4229], ["Si", 0.0, 0.3333, 0.4229], ["C", 1.0, 0.5, 0.4097], ["C", 0.1667, 0.8333, 0.4097], ["C", 0.0, 0.0, 0.4097], ["C", 0.1667, 0.3333, 0.4097], ["C", 0.3333, 0.6667, 0.4097], ["C", 0.3333, 0.1667, 0.4097], ["C", 0.5, 0.5, 0.4097], ["C", 0.6667, 0.8333, 0.4097], ["C", 0.5, 1.0, 0.4097], ["C", 0.6667, 0.3333, 0.4097], ["C", 0.8333, 0.6667, 0.4097], ["C", 0.8333, 0.1667, 0.4097], ["Si", 1.0, 0.5, 0.3693], ["Si", 0.1667, 0.8333, 0.3693], ["Si", 0.0, 0.0, 0.3693], ["Si", 0.1667, 0.3333, 0.3693], ["Si", 0.3333, 0.6667, 0.3693], ["Si", 0.3333, 0.1667, 0.3693], ["Si", 0.5, 0.5, 0.3693], ["Si", 0.6667, 0.8333, 0.3693], ["Si", 0.5, 1.0, 0.3693], ["Si", 0.6667, 0.3333, 0.3693], ["Si", 0.8333, 0.6667, 0.3693], ["Si", 0.8333, 0.1667, 0.3693], ["C", 0.1667, 0.6667, 0.3559], ["C", 0.3333, 0.0, 0.3559], ["C", 0.1667, 0.1667, 0.3559], ["C", 0.3333, 0.5, 0.3559], ["C", 0.5, 0.8333, 0.3559], ["C", 0.5, 0.3333, 0.3559], ["C", 0.6667, 0.6667, 0.3559], ["C", 0.8333, 0.0, 0.3559], ["C", 0.6667, 0.1667, 0.3559], ["C", 0.8333, 0.5, 0.3559], ["C", 0.0, 0.8333, 0.3559], ["C", 0.0, 0.3333, 0.3559], ["H", 0.1667, 0.6667, 0.3331], ["H", 0.3333, 0.0, 0.3331], ["H", 0.1667, 0.1667, 0.3331], ["H", 0.3333, 0.5, 0.3331], ["H", 0.5, 0.8333, 0.3331], ["H", 0.5, 0.3333, 0.3331], ["H", 0.6667, 0.6667, 0.3331], ["H", 0.8333, 0.0, 0.3331], ["H", 0.6667, 0.1667, 0.3331], ["H", 0.8333, 0.5, 0.3331], ["H", 0.0, 0.8333, 0.3331], ["H", 0.0, 0.3333, 0.3331], ["Si", 0.0009, 0.4984, 0.001], ["Si", 0.1656, 0.8311, 0.0023], ["Si", 0.9964, 0.9998, 0.9977], ["Si", 0.1673, 0.3349, 0.0004], ["Si", 0.3297, 0.6637, 0.0007], ["Si", 0.3292, 0.1622, 0.9994], ["Si", 0.5016, 0.5021, 0.9984], ["Si", 0.6663, 0.8324, 0.0006], ["Si", 0.5027, 0.0, 0.0012], ["Si", 0.6645, 0.3294, 0.0004], ["Si", 0.8425, 0.6699, 0.9996], ["Si", 0.8318, 0.1678, 0.0008], ["C", 0.1658, 0.6652, 0.0148], ["C", 0.3343, 0.9992, 0.0133], ["C", 0.164, 0.1652, 0.012], ["C", 0.3361, 0.5001, 0.0135], ["C", 0.498, 0.8303, 0.0132], ["C", 0.4977, 0.3326, 0.0118], ["C", 0.6706, 0.6661, 0.0121], ["C", 0.8329, 0.0005, 0.0128], ["C", 0.6666, 0.1666, 0.0152], ["C", 0.8327, 0.4984, 0.0126], ["C", 0.0011, 0.8379, 0.0139], ["C", 0.9996, 0.3316, 0.0141], ["Si", 0.1665, 0.6661, 0.0542], ["Si", 0.3337, 0.0, 0.0537], ["Si", 0.1655, 0.166, 0.053], ["Si", 0.3342, 0.5, 0.0535], ["Si", 0.4992, 0.8324, 0.0536], ["Si", 0.4992, 0.3332, 0.053], ["Si", 0.6675, 0.6662, 0.0531], ["Si", 0.8339, 0.0003, 0.0533], ["Si", 0.6668, 0.1667, 0.0543], ["Si", 0.8332, 0.4996, 0.0534], ["Si", 0.9997, 0.8347, 0.0537], ["Si", 0.9997, 0.3328, 0.0539], ["C", 0.1667, 0.5, 0.0669], ["C", 0.3333, 0.8333, 0.0669], ["C", 0.1667, 1.0, 0.0669], ["C", 0.3333, 0.3333, 0.0669], ["C", 0.5, 0.6667, 0.0669], ["C", 0.5, 0.1667, 0.0669], ["C", 0.6667, 0.5, 0.0669], ["C", 0.8333, 0.8333, 0.0669], ["C", 0.6667, 1.0, 0.0669], ["C", 0.8333, 0.3333, 0.0669], ["C", 0.0, 0.6667, 0.0669], ["C", 0.0, 0.1667, 0.0669], ["Si", 0.1667, 0.5, 0.1073], ["Si", 0.3333, 0.8333, 0.1073], ["Si", 0.1667, 1.0, 0.1073], ["Si", 0.3333, 0.3333, 0.1073], ["Si", 0.5, 0.6667, 0.1073], ["Si", 0.5, 0.1667, 0.1073], ["Si", 0.6667, 0.5, 0.1073], ["Si", 0.8333, 0.8333, 0.1073], ["Si", 0.6667, 1.0, 0.1073], ["Si", 0.8333, 0.3333, 0.1073], ["Si", 0.0, 0.6667, 0.1073], ["Si", 0.0, 0.1667, 0.1073], ["C", 0.1667, 0.6667, 0.1207], ["C", 0.3333, 0.0, 0.1207], ["C", 0.1667, 0.1667, 0.1207], ["C", 0.3333, 0.5, 0.1207], ["C", 0.5, 0.8333, 0.1207], ["C", 0.5, 0.3333, 0.1207], ["C", 0.6667, 0.6667, 0.1207], ["C", 0.8333, 0.0, 0.1207], ["C", 0.6667, 0.1667, 0.1207], ["C", 0.8333, 0.5, 0.1207], ["C", 0.0, 0.8333, 0.1207], ["C", 0.0, 0.3333, 0.1207], ["Si", 0.1667, 0.6667, 0.161], ["Si", 0.3333, 0.0, 0.161], ["Si", 0.1667, 0.1667, 0.161], ["Si", 0.3333, 0.5, 0.161], ["Si", 0.5, 0.8333, 0.161], ["Si", 0.5, 0.3333, 0.161], ["Si", 0.6667, 0.6667, 0.161], ["Si", 0.8333, 0.0, 0.161], ["Si", 0.6667, 0.1667, 0.161], ["Si", 0.8333, 0.5, 0.161], ["Si", 0.0, 0.8333, 0.161], ["Si", 0.0, 0.3333, 0.161], ["C", 1.0, 0.5, 0.1742], ["C", 0.1667, 0.8333, 0.1742], ["C", 0.0, 0.0, 0.1742], ["C", 0.1667, 0.3333, 0.1742], ["C", 0.3333, 0.6667, 0.1742], ["C", 0.3333, 0.1667, 0.1742], ["C", 0.5, 0.5, 0.1742], ["C", 0.6667, 0.8333, 0.1742], ["C", 0.5, 1.0, 0.1742], ["C", 0.6667, 0.3333, 0.1742], ["C", 0.8333, 0.6667, 0.1742], ["C", 0.8333, 0.1667, 0.1742], ["Si", 1.0, 0.5, 0.2146], ["Si", 0.1667, 0.8333, 0.2146], ["Si", 0.0, 0.0, 0.2146], ["Si", 0.1667, 0.3333, 0.2146], ["Si", 0.3333, 0.6667, 0.2146], ["Si", 0.3333, 0.1667, 0.2146], ["Si", 0.5, 0.5, 0.2146], ["Si", 0.6667, 0.8333, 0.2146], ["Si", 0.5, 1.0, 0.2146], ["Si", 0.6667, 0.3333, 0.2146], ["Si", 0.8333, 0.6667, 0.2146], ["Si", 0.8333, 0.1667, 0.2146], ["C", 0.1667, 0.6667, 0.228], ["C", 0.3333, 0.0, 0.228], ["C", 0.1667, 0.1667, 0.228], ["C", 0.3333, 0.5, 0.228], ["C", 0.5, 0.8333, 0.228], ["C", 0.5, 0.3333, 0.228], ["C", 0.6667, 0.6667, 0.228], ["C", 0.8333, 0.0, 0.228], ["C", 0.6667, 0.1667, 0.228], ["C", 0.8333, 0.5, 0.228], ["C", 0.0, 0.8333, 0.228], ["C", 0.0, 0.3333, 0.228], ["H", 0.1667, 0.6667, 0.2508], ["H", 0.3333, 0.0, 0.2508], ["H", 0.1667, 0.1667, 0.2508], ["H", 0.3333, 0.5, 0.2508], ["H", 0.5, 0.8333, 0.2508], ["H", 0.5, 0.3333, 0.2508], ["H", 0.6667, 0.6667, 0.2508], ["H", 0.8333, 0.0, 0.2508], ["H", 0.6667, 0.1667, 0.2508], ["H", 0.8333, 0.5, 0.2508], ["H", 0.0, 0.8333, 0.2508], ["H", 0.0, 0.3333, 0.2508], ["O", 0.2416, 0.8551, 0.7328], ["B", 0.8257, 0.3527, 0.7946], ["B", 0.2407, 0.3942, 0.7514], ["O", 0.6212, 0.9038, 0.777], ["O", 0.8035, 0.0576, 0.883], ["O", 0.2307, 0.6401, 0.7169], ["O", 0.6094, 0.1336, 0.6629], ["B", 0.0738, 0.4043, 0.7863], ["O", 0.9373, 0.0821, 0.8172], ["O", 0.9763, 0.1271, 0.9219], ["O", 0.3302, 0.8188, 0.8594], ["O", 0.3068, 0.142, 0.9651], ["O", 0.8902, 0.8773, 0.916], ["O", 0.4983, 0.478, 0.6181], ["O", 0.0882, 0.3272, 0.8078], ["O", 0.2704, 0.2016, 0.7094], ["B", 0.8216, 0.5086, 0.8318], ["B", 0.916, 0.1606, 0.8994], ["O", 0.5268, 0.6868, 0.9286], ["B", 0.8113, 0.7032, 0.648], ["O", 0.9602, 0.3006, 0.892], ["B", 0.3301, 0.256, 0.8078], ["B", 0.6087, 0.3398, 0.7249], ["O", 0.8491, 0.2032, 0.6181], ["O", 0.9916, 0.901, 0.8314], ["O", 0.1012, 0.762, 0.8429], ["O", 0.5298, 0.0022, 0.6201], ["B", 0.2474, 0.9468, 0.7535], ["O", 0.5286, 0.8793, 0.8288], ["B", 0.2208, 0.8863, 0.6708], ["O", 0.0238, 0.0335, 0.6186], ["O", 0.8007, 0.2347, 0.6988], ["O", 0.7511, 0.2174, 0.782], ["O", 0.9604, 0.3381, 0.6596], ["B", 0.5041, 0.4795, 0.7454], ["B", 0.247, 0.855, 0.8433], ["O", 0.8475, 0.6304, 0.6675], ["O", 0.3493, 0.186, 0.6162], ["B", 0.8883, 0.5583, 0.8832], ["O", 0.3125, 0.9857, 0.8295], ["O", 0.6572, 0.9441, 0.657], ["O", 0.4389, 0.3116, 0.6636], ["B", 0.491, 0.5248, 0.7951], ["O", 0.3403, 0.2656, 0.9218], ["O", 0.0521, 0.4028, 0.7056], ["O", 0.8147, 0.1739, 0.9658], ["B", 0.3025, 0.7676, 0.7312], ["O", 0.1799, 0.8179, 0.618], ["O", 0.987, 0.4668, 0.6179], ["B", 0.5417, 0.9226, 0.7565], ["O", 0.6538, 0.8157, 0.6165], ["O", 0.5297, 0.0157, 0.9668], ["O", 0.167, 0.3579, 0.9659], ["O", 0.7534, 0.8395, 0.8181], ["B", 0.0231, 0.7584, 0.9532], ["O", 0.6342, 0.3334, 0.6191], ["B", 0.8939, 0.9403, 0.8223], ["O", 0.2806, 0.8038, 0.6607], ["O", 0.5983, 0.2667, 0.7004], ["B", 0.9313, 0.3354, 0.6318], ["O", 0.1501, 0.8171, 0.9679], ["B", 0.5356, 0.1797, 0.911], ["B", 0.976, 0.6781, 0.6811], ["B", 0.4735, 0.8609, 0.8556], ["O", 0.6704, 0.9398, 0.9237], ["O", 0.1692, 0.4552, 0.7642], ["O", 0.6577, 0.1756, 0.9187], ["B", 0.675, 0.9565, 0.8944], ["Si", 0.2904, 0.1755, 0.6765], ["O", 0.5389, 0.4938, 0.9127], ["B", 0.2607, 0.7686, 0.6325], ["O", 0.573, 0.0587, 0.748], ["O", 0.0211, 0.499, 0.9662], ["O", 0.4974, 0.6478, 0.8043], ["O", 0.6689, 0.8342, 0.9665], ["B", 0.6162, 0.8187, 0.9397], ["O", 0.5638, 0.4392, 0.7241], ["B", 0.0743, 0.1965, 0.8138], ["Si", 0.6027, 0.8205, 0.8066], ["B", 0.949, 0.9982, 0.9339], ["O", 0.2942, 0.9375, 0.7803], ["O", 0.8298, 0.6841, 0.6197], ["O", 0.1523, 0.1643, 0.6595], ["B", 0.0242, 0.4357, 0.9035], ["O", 0.3928, 0.1805, 0.7975], ["O", 0.967, 0.5247, 0.9013], ["B", 0.6898, 0.8494, 0.6441], ["O", 0.757, 0.3943, 0.8133], ["B", 0.9351, 0.3222, 0.688], ["O", 0.566, 0.5199, 0.7716], ["O", 0.4091, 0.0878, 0.9253], ["B", 0.9851, 0.7706, 0.8324], ["O", 0.1896, 0.1756, 0.8168], ["O", 0.5516, 0.8785, 0.8796], ["O", 0.3045, 0.0319, 0.6724], ["B", 0.9278, 0.7745, 0.9097], ["O", 0.0391, 0.7798, 0.9249], ["O", 0.9846, 0.9939, 0.9623], ["B", 0.0964, 0.5477, 0.7068], ["O", 0.3175, 0.6923, 0.6193], ["O", 0.9948, 0.582, 0.697], ["O", 0.3059, 0.6424, 0.9659], ["B", 0.2145, 0.16, 0.7359], ["B", 0.4716, 0.3505, 0.9084], ["O", 0.9693, 0.4424, 0.7882], ["O", 0.1942, 0.0374, 0.7489], ["B", 0.3447, 0.1592, 0.9375], ["B", 0.6605, 0.1931, 0.7598], ["O", 0.8639, 0.673, 0.8887], ["Si", 0.1637, 0.4988, 0.9529], ["O", 0.6583, 0.3023, 0.9657], ["O", 0.1775, 0.2452, 0.7517], ["O", 0.8845, 0.6849, 0.9652], ["B", 0.6016, 0.0263, 0.6461], ["O", 0.1508, 0.4882, 0.9191], ["O", 0.5456, 0.2915, 0.895], ["O", 0.7567, 0.7869, 0.6583], ["O", 0.3987, 0.4023, 0.8096], ["O", 0.1512, 0.2951, 0.6183], ["B", 0.3296, 0.0338, 0.8024], ["B", 0.1119, 0.1646, 0.6321], ["Si", 0.6663, 0.1612, 0.9531], ["O", 0.4327, 0.8038, 0.7432], ["O", 0.507, 0.5074, 0.9632], ["O", 0.8326, 0.4772, 0.8593], ["O", 0.6535, 0.3101, 0.7498], ["O", 0.8691, 0.6467, 0.8225], ["B", 0.5215, 0.561, 0.936], ["B", 0.6699, 0.2071, 0.6875], ["O", 0.0791, 0.8213, 0.6783], ["Si", 0.4863, 0.3294, 0.6309], ["O", 0.3759, 0.4777, 0.7406]]}, "definitions": "The barrier for holes is the channel's valence edge less the insulator's, and that for electrons is the insulator's conduction edge less the channel's. By our own rule, the glass's valence edge passes over one filled level for every 20 anions, which in oxides usually puts it 0.2 to 0.7 eV under the highest, and with nitrogen can put it further. Its conduction edge passes over up to as many empty levels that are spread over fewer than ten atoms.", "run_times": ["r²SCAN and HSE06 on the channel's crystal (8 atoms): 8 s on 16 vCPUs (Intel Xeon).", "melt, quench and vibrations of the glass with PET-MAD, 6 runs (130 atoms): 2,673 to 3,858 s each on 4 vCPUs (AMD EPYC).", "r²SCAN relaxation of the glass in the DFT code, 6 runs (130 atoms): 301 to 851 s each on 16 vCPUs (AMD EPYC).", "levels of the glass in the DFT code, once with HSE06 and twice with dielectric-dependent PBE0, 6 runs (130 atoms): 257 to 444 s each on 16 vCPUs (AMD EPYC).", "melt and quench of the insulator on the channel with PET-MAD, 10 runs (300 atoms): 633 to 1,899 s each on 16 vCPUs (AMD EPYC, Intel Xeon).", "r²SCAN relaxation of the stack in the DFT code, 10 runs (396 atoms): 309 to 630 s each on 16 vCPUs (Intel Xeon)."]}